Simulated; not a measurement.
{"formula": "C6H16Ag2Cl4N2", "space_group": "P2_1/c", "property": "surface energy and band edges", "of": {"face": "(1 0 -2)", "termination": "2 H (out of 3 H), with C at 0.60 Å, H (out of 3 H) at 0.81 Å and Cl at 1.14 Å beneath it as cut"}, "method": {"name": "r²SCAN+rVV10 on a slab, with HSE06 for the band edges that are marked so", "program": "dft", "known_error": "In our tests on ten faces, ionisation energies were on average 0.4 eV off in HSE06 and 0.8 in r²SCAN, and up to 1.1 and 1.7 too low (MgO), and seven faces' affinities 0.3 and 0.4 eV off on average, and up to 0.9 and 1.2; the surface energy is untested."}, "notes": ["The band edges are the crystal's own, and leave out the face's states in the gap.", "Layers, chains or molecules can stay where the learned potential left them, with forces under the limit, so the outer atoms' moves are unsure.", "The cut isn't flat, but goes round some atoms.", "The cut breaks 3.7 Ag–Cl (2.61 Å) bonds per nm², besides 1.8 Ag–Ag (2.95 Å) contacts, for the two new faces together.", "The slab is bare and stoichiometric. A learned potential (PET-OMat) chose its cut and starting positions, from which r²SCAN+rVV10 relaxed it, with its middle held. A reconstruction may have been missed.", "The remaining notes are on the crystal's structure and ground state.", "r²SCAN+rVV10 puts Cu's and Ag's filled d levels too high, so such a compound's gap is typically 0.6 to 1.1 eV too narrow, and can close."], "values": {"surface_energy_J_per_m2": 0.22, "ionisation_energy_eV": 6.15, "electron_affinity_eV": 2.74, "ionisation_energy_hse06_eV": 6.86, "electron_affinity_hse06_eV": 2.38, "gap_at_face_eV": 3.22, "filled_surface_states_above_valence_top_eV": 0.18, "tensile_surface_stress_averaged_over_directions_N_per_m": -0.1, "outer_atoms_move_out_from_slab_middle_A": {"H": 0.03}}, "structure": {"cell": {"a": 7.626, "b": 7.679, "c": 12.455, "beta": 119.13}, "sites": [["Ag", "4e", 0.0181, 0.0416, 0.3902], ["C", "4e", 0.2584, 0.0682, 0.1151], ["C", "4e", 0.4175, 0.0068, 0.0847], ["C", "4e", 0.4661, 0.6573, 0.4283], ["N", "4e", 0.3198, 0.5947, 0.4666], ["H", "4e", 0.1504, 0.1535, 0.0427], ["H", "4e", 0.1798, 0.5422, 0.6275], ["H", "4e", 0.21, 0.5184, 0.3977], ["H", "4e", 0.2542, 0.7035, 0.4812], ["H", "4e", 0.3278, 0.1415, 0.2007], ["H", "4e", 0.3822, 0.7241, 0.3405], ["H", "4e", 0.4351, 0.2509, 0.0026], ["H", "4e", 0.4795, 0.0843, 0.8455], ["Cl", "4e", 0.0516, 0.1971, 0.7751], ["Cl", "4e", 0.3112, 0.5619, 0.0946]], "relaxed_in": "r²SCAN+rVV10", "starting_structure": "a measured one from the Crystallography Open Database", "slab": {"atoms": 180, "thickness_A": 17.5, "surface_cell": {"a": 7.68, "b": 14.24, "gamma": 90.0}}}, "ground_state": {"method": "r²SCAN+rVV10", "program": "dft", "energy_above_hull_meV_per_atom": 81, "magnetic_order": "none"}, "notes_on_the_results": {"notes": ["The remaining notes are on the crystal's structure and ground state.", "Its volume ends 5% smaller than in the measured structure from which it began. The calculation leaves out thermal and zero-point expansion."]}, "run_times": {"this_property": ["The learned potential PET-OMat, first guess at the structure, which DFT may not use (60 atoms): 29 s on 4 vCPUs (AMD EPYC).", "The learned potential PET-OMat, screening and relaxations of candidate slabs, 4 runs: from 5.7 min (at most 128 atoms, 1 face) to 17 min (at most 128 atoms, 6 faces) on 16 vCPUs, summing to 46 min.", "r²SCAN+rVV10 relaxation in a fixed cell, 6 runs (cell with vacuum): from 37 s (120 atoms, 6 k-points, 7 steps) to 1.8 min (180 atoms, 6 k-points, 7 steps) on 16 vCPUs, summing to 8.3 min.", "r²SCAN+rVV10 single point, 12 runs: from 7 s (60 atoms, 3×3×3 k-mesh) to 64 s (120 atoms, 6 k-points, cell with vacuum) on 16 vCPUs, summing to 4.4 min.", "r²SCAN+rVV10 single point with band energies, 5 runs: from 6 s (60 atoms, 12 k-points, bands at 1 k-point) to 1.7 min (180 atoms, 6 k-points, bands at 14 k-points, cell with vacuum) on 16 vCPUs, summing to 4.0 min.", "HSE06 single point with band energies (60 atoms, 12 k-points, bands at 1 k-point): 18 s on 16 vCPUs (AMD EPYC).", "HSE06 single point, 3 runs (cell with vacuum): from 46 s to 49 s (both of those: 120 atoms, 2 k-points) on 16 vCPUs, summing to 2.4 min.", "Together these used 18 vCPU-hours.", "These runs were for 3 cuts of its faces together."]}}